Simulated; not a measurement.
{"formula": "WSe2", "space_group": "P6_3mc", "property": "second-order optical susceptibility", "method": {"name": "r²SCAN perturbation theory to third order, for the electrons at low frequency with the ions held, on the structure from r²SCAN+rVV10", "program": "The DFT code, with our own scripts for the figures over directions", "known_error": "In our tests on CdTe, ZnGeP₂, GaAs and ZnO, whose gaps in r²SCAN are under 1.5 eV, the largest entries were 1.2, 1.2, 1.35 and 3.2 times those measured with infrared light (ZnO's by Zu et al., arXiv:2304.14532), and a smaller entry was far rougher."}, "notes": ["The response has local fields but no excitons, and keeps r²SCAN's own gap, which is about 1.4 eV on its k-mesh, though a mesh can miss the band edges.", "d is half of χ⁽²⁾, in Voigt's notation with x along a and z along c. Symmetry, and Kleinman's at low frequency, gives the entries that aren't listed, and all change sign in the inverted crystal.", "A powder's d is Kurtz and Perry's root mean square over orientations, which ignores phase matching. The largest d is a size, without its sign.", "Miller's ratio is the powder's d over the cube of the mean linear susceptibility.", "The values leave out spin–orbit coupling.", "The remaining notes are on the crystal's structure and ground state.", "The gap in r²SCAN+rVV10 is typically 20 to 30% too narrow, by our tests."], "values": {"powder_d_pm_per_V": 3.17, "largest_d_with_pump_and_harmonic_polarised_alike_pm_per_V": 5.69, "light_polarised_for_that_d": "along c", "d_pm_per_V": {"d33": 5.69, "d31": 1.48}, "refractive_indices_for_light_polarised": {"across c": 3.791, "along c": 2.469}, "miller_ratio_pm_per_V": 0.003}, "measured": ["Measured on WSe2 (2H, P63/mmc): refractive index 4.35 (single crystal, in the basal plane, 298 K, long-wavelength limit, interference fringes).", "Measured on WSe2 (P63/mmc): refractive index 4.5 (at 589 nm, only one index listed).", "Measured on WSe2 (P63/mmc): refractive index 3.99 (at 1550 nm, in the basal plane, spectroscopic ellipsometry)."], "structure": {"cell": {"a": 3.303, "c": 26.5}, "sites": [["W", "2b", "1/3", "2/3", 0], ["W", "2b", "1/3", "2/3", 0.2517], ["Se", "2a", 0, 0, 0.0628], ["Se", "2a", 0, 0, 0.4372], ["Se", "2b", "1/3", "2/3", 0.6889], ["Se", "2b", "1/3", "2/3", 0.8145]], "relaxed_in": "r²SCAN+rVV10", "starting_structure": "a calculated one from the Open Quantum Materials Database"}, "ground_state": {"method": "r²SCAN+rVV10", "program": "dft", "energy_above_hull_meV_per_atom": 5, "magnetic_order": "none"}, "notes_on_the_results": {"notes": ["The remaining notes are on the crystal's structure and ground state.", "The crystal lies 5 meV per atom above another structure of this formula, a measured one (COD 9012193) in space group P6_3/mmc."]}, "run_times": {"this_property": ["r²SCAN DFPT Raman tensors and χ⁽²⁾ with their ground state (12 atoms, 49 k-points, 392-point k-mesh for the density and further k-points of its own for the field's response): 9.1 min on 16 vCPUs (Intel Xeon)."]}}